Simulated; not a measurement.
{"formula": "K2Cd(CN)4", "space_group": "Fd-3m", "property": "the elastic constants, and the bulk, shear and Young's moduli", "method": {"name": "small strains, starting from the crystal as relaxed in optB86b-vdW", "program": "VASP 6.6.1", "run_in": "optB86b-vdW", "as_run": ["VASP strained the relaxed crystal, in optB86b-vdW."], "in_general": "The cell is strained slightly along each independent direction, its atoms are relaxed, and the elastic constants are read from the stresses, in the ground state's own method and magnetic order. The moduli are Hill's means for a dense polycrystal at 0 K. They say how a perfect crystal gives at first, and nothing of when it yields or breaks. Our DFT code, VASP or ABINIT gives the forces and stresses, and our own scripts fit the constants to them. Outside our DFT code they also relax the atoms, and they correct VASP's stress for its cutoff."}, "notes": ["VASP strained the relaxed crystal, in optB86b-vdW."], "structure": {"origin_choice": 2, "cell": {"a": 12.813}, "sites": [["K", "16c", 0, 0, 0], ["Cd", "8b", 0.375, 0.375, 0.375], ["C", "32e", 0.2757, 0.2757, 0.2757], ["N", "32e", 0.223, 0.223, 0.223]], "relaxed_in": "optB86b-vdW", "starting_structure": "a calculated one from the Materials Project"}, "values": {"bulk_modulus_in_GPa": 17, "shear_modulus_in_GPa": 2, "Young's_modulus_in_GPa": 7}, "notes_on_the_results": {"notes": ["Elastic constants in GPa (atoms relaxed under strains of about 1%): C₁₁ = 21.5, C₁₂ = 15.4, C₄₄ = 2.0.", "A polycrystal, by Hill's mean: bulk modulus 17.4 GPa, shear modulus 2.3 GPa, Young's modulus 6.7 GPa, Poisson's ratio 0.44."]}, "run_times": {"this_calculation": ["The learned potential PET-OMat, finite-difference Hessian to precondition DFT's relaxation, 3 runs (22 atoms): 7 to 10 s each on 4 vCPUs (AMD EPYC), summing to 24 s.", "VASP, optB86b-vdW relaxation in a fixed cell for the elastic constants, 3 runs (22 atoms, 4×4×4 k-mesh): from 2.5 min (1 step) to 17 min (6 steps) on 32 vCPUs, summing to 32 min.", "Together these used 17 vCPU-hours."]}}